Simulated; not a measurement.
{"formula": "BiNiO(AsO4)", "space_group": "P-1", "property": "surface energy and band edges", "of": {"face": "(1 2 -1)", "termination": "O (out of 3 O), with Ni at 0.29 Å, BiO at 0.52 Å, As at 1.14 Å, O at 1.41 Å, 2 O (out of 3 O) at 1.55 Å and 3 O at 2.66 Å beneath it as cut"}, "method": {"name": "r²SCAN+U (U = 2.4 eV on Ni) on a slab, with HSE06 for the band edges that are marked so", "program": "dft", "known_error": "Magnets with a gap are untested, and on ten faces of other crystals ionisation energies were on average 0.8 eV too low in r²SCAN and 0.4 eV off in HSE06, and up to 1.7 and 1.1 too low. No slab in those tests had a U."}, "notes": ["The slab was started in the crystal's magnetic order, and no other was tried at the face.", "The band edges are the crystal's own, and leave out the face's states in the gap.", "The moments are sizes, for each element's outermost atoms, however deep those lie. Each is within a sphere whose radius is about 0.4 of its atom's shortest bond, so a change in that bond at the face changes the value by that alone.", "The cut isn't flat, but goes round some atoms.", "The cut breaks 10.3 Ni–O (2.07 to 2.14 Å) and 7.7 Bi–O (2.33 to 2.42 Å) bonds per nm², for the two new faces together.", "With a U, the d or f electrons at a face may have several states, and no other was sought.", "The slab is bare and stoichiometric. A learned potential (PET-OMat) chose its cut and starting positions, from which r²SCAN+U relaxed it, with its middle held. A reconstruction may have been missed.", "The remaining notes are on the crystal's structure and ground state.", "In our tests on oxides of divalent Mn or Ni, the gap in r²SCAN with a U was mostly too narrow, by up to 1.8 eV.", "With spin–orbit coupling a gap in r²SCAN+U is usually too narrow, so it needn't be nearer the real one than the gap without.", "r²SCAN+U can choose the wrong magnetic order, or give one to a crystal that really has none."], "caution": "The crystal's structure or ground state is in some doubt; see the notes after the results.", "structure": {"cell": {"a": 5.248, "b": 6.73, "c": 6.843, "alpha": 111.32, "beta": 107.17, "gamma": 95.77}, "sites": [["Bi", "2i", 0.0949, 0.2656, 0.0346], ["Ni", "2i", 0.3323, 0.8647, 0.7379], ["As", "2i", 0.3419, 0.3126, 0.6108], ["O", "2i", 0.0825, 0.2754, 0.3745], ["O", "2i", 0.2326, 0.1516, 0.7256], ["O", "2i", 0.2691, -0.0013, 0.0474], ["O", "2i", 0.3676, 0.7385, 0.4299], ["O", "2i", 0.416, 0.5817, 0.7966]], "relaxed_in": "r²SCAN+U (U = 2.4 eV on Ni)", "starting_structure": "a measured one from the Crystallography Open Database", "slab": {"atoms": 192, "thickness_A": 16.1, "surface_cell": {"a": 10.7, "b": 14.58, "gamma": 89.3}}}, "values": {"surface_energy_J_per_m2": 0.97, "ionisation_energy_eV": 6.17, "electron_affinity_eV": 2.57, "ionisation_energy_hse06_eV": 6.64, "electron_affinity_hse06_eV": 2.24, "gap_at_face_eV": 2.78, "empty_surface_states_below_conduction_bottom_eV": 0.82, "tensile_surface_stress_averaged_over_directions_N_per_m": 0.9, "outer_atoms_move_out_from_slab_middle_A": {"O": -0.35}, "moment_within_spheres_of_topmost_atoms_μB": {"Ni": 1.59}, "their_moment_within_spheres_in_the_crystal_μB": {"Ni": 1.71}}, "ground_state": {"method": "r²SCAN+U", "program": "dft", "energy_above_hull_meV_per_atom": 0, "magnetic_order": "antiferromagnetic"}, "notes_on_the_results": {"notes": ["The values leave out spin–orbit coupling, which takes the crystal's gap from 3.60 to 3.37 eV, and can move both band edges.", "The remaining notes are on the crystal's structure and ground state.", "The ground state's band edges weren't searched for again with spin–orbit coupling, so its gap with that may be too wide."]}, "run_times": {"this_property": ["The learned potential PET-OMat, first guess at the structure, which DFT may not use (32 atoms): 12 s on 4 vCPUs (AMD EPYC).", "The learned potential PET-OMat, screening and relaxations of candidate slabs, 5 runs: from 8 s (at most 96 atoms) to 10 min (at most 96 atoms, 11 faces) on 16 vCPUs, summing to 23 min.", "r²SCAN+U relaxation in a fixed cell (96 atoms, 6 k-points, spin-polarised, cell with vacuum, 6 steps): 7 s on one H100 GPU.", "r²SCAN+U relaxation in a fixed cell, 4 runs (spin-polarised, cell with vacuum): from 90 s (64 atoms, 4 k-points, 6 steps) to 6.8 min (128 atoms, 4 k-points, 6 steps) on 16 vCPUs (AMD EPYC), summing to 17 min.", "r²SCAN+U relaxation in a fixed cell (192 atoms, 4 k-points, spin-polarised, cell with vacuum, 8 steps): 9.4 min on 32 vCPUs (AMD EPYC).", "r²SCAN+U single point, 11 runs (spin-polarised): from 19 s (32 atoms, 45 k-points) to 6.3 min (192 atoms, 4 k-points, cell with vacuum) on 16 vCPUs (AMD EPYC), summing to 22 min.", "r²SCAN+U single point (32 atoms, 30 k-points, spin-polarised): 32 s on 4 vCPUs (AMD EPYC 9R45).", "r²SCAN+U single point with band energies, 5 runs (spin-polarised): from 15 s (32 atoms, 18 k-points, bands at 1 k-point) to 17 min (192 atoms, 4 k-points, bands at 14 k-points, cell with vacuum) on 16 vCPUs (AMD EPYC), summing to 28 min.", "HSE06 single point with band energies (32 atoms, 18 k-points, bands at 4 k-points, spin-polarised): 2.3 min on 16 vCPUs (AMD EPYC).", "HSE06 single point, 3 runs (spin-polarised, cell with vacuum): from 78 min (96 atoms, 2 k-points) to 7.8 h (128 atoms, 2 k-points) on 32 vCPUs, summing to 11 h.", "Together these used 367 vCPU-hours and 7 s of an H100.", "These runs were for 3 cuts of its faces together."]}}